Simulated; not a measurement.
{"material": "amorphous Al₅₂Si₃₀Y₁₈ oxynitride with 13% N", "nominal_atomic_percent": {"Al": 20.4, "N": 7.9, "O": 52.87, "Si": 11.77, "Y": 7.06}, "how_its_cells_were_made": "The learned potential PET-MAD-S 1.6 cooled 6 melts of about 102 atoms (starting temperature 3500 to 4300 K) at 76 to 95 K/ps, with its pressure corrected to DFT's, to 45% of their starting temperature, and then to 300 K in a few ps. VASP, in r²SCAN+rVV10 without spin, then relaxed each glass's atoms and volume at 0 K. Springs kept the hot anions from pairing. So fast a quench leaves more disorder than a real glass has, and the composition may really crystallise or unmix.", "cell": "Number 6 of 6. One cell's values scatter about the glass's.", "atoms_in_the_cell": {"Al": 21, "N": 8, "O": 54, "Si": 12, "Y": 7}, "structure": {"method": "A learned potential's quench, last relaxed in r²SCAN+rVV10 by our DFT code.", "cubic_cell_side_angstrom": 10.765, "positions_angstrom": {"Al": [[4.3, 3.31, 8.78], [2.33, 9.71, 6.51], [5.31, 8.26, 0.55], [8.41, 9.27, 0.77], [9.07, 6.77, 2.83], [6.69, 6.04, 8.56], [7.01, 3.36, 9.46], [0.05, 10.26, 10.28], [7.07, 1.08, 4.55], [1.61, 6.45, 2.64], [7.45, 9.15, 9.05], [5.32, 9.54, 5.95], [10.23, 0.28, 5.63], [3.53, 6.99, 5.36], [8.01, 6.49, 5.62], [9.16, 2.38, 6.99], [2.37, 3.72, 0.61], [3.1, 9.94, 9.14], [4.03, 1.63, 5.81], [2.34, 7.98, 10.7], [4.94, 1.46, 1.88]], "N": [[9.47, 2.19, 2.4], [7.44, 5.07, 10.05], [6.67, 1.91, 2.76], [3.65, 2.88, 1.86], [9.43, 9.04, 9.99], [8.68, 1.85, 5.2], [6.82, 10.06, 4.86], [5.75, 6.63, 1.29]], "O": [[4.92, 8.08, 4.98], [10.53, 0.17, 3.88], [5.31, 7.14, 8.88], [5.52, 4.26, 4.11], [4.89, 8.96, 2.17], [0.01, 10.67, 1.23], [2.1, 0.16, 7.86], [5.42, 0.46, 0.6], [2.19, 5.16, 1.64], [2.36, 8.3, 5.31], [2.6, 6.76, 9.37], [8.53, 5.7, 1.55], [8.62, 8.15, 5.75], [10.11, 3.9, 7.25], [10.74, 1.48, 6.86], [8.1, 3.99, 3.8], [0.65, 9.81, 6.0], [3.89, 8.78, 10.43], [1.81, 2.79, 8.2], [1.58, 9.41, 10.0], [7.65, 6.57, 3.92], [6.87, 8.78, 10.72], [1.3, 1.8, 2.51], [10.63, 3.66, 4.57], [6.4, 4.23, 1.68], [3.71, 6.27, 6.94], [8.05, 7.41, 8.64], [0.14, 0.99, 9.4], [3.28, 4.12, 9.93], [5.65, 4.44, 8.42], [1.2, 5.47, 6.28], [10.68, 7.64, 7.89], [8.89, 10.5, 6.73], [8.07, 0.08, 1.4], [3.36, 8.72, 7.77], [2.06, 7.89, 1.68], [3.85, 10.57, 5.83], [7.73, 2.83, 7.9], [4.39, 0.27, 8.96], [3.06, 6.4, 3.76], [0.78, 3.73, 10.62], [9.57, 5.8, 5.59], [8.57, 8.34, 2.23], [5.72, 1.79, 5.35], [0.01, 6.7, 3.29], [10.25, 6.14, 9.88], [6.59, 9.18, 7.24], [6.95, 5.8, 6.75], [4.23, 2.75, 7.13], [7.99, 2.54, 0.17], [7.04, 0.11, 9.21], [5.56, 2.35, 9.69], [2.89, 2.27, 4.65], [3.69, 0.55, 2.88]], "Si": [[10.7, 0.91, 2.47], [9.3, 2.89, 4.0], [10.65, 4.64, 5.91], [5.67, 0.7, 9.8], [1.04, 1.4, 8.13], [6.99, 5.58, 0.84], [9.67, 7.51, 9.14], [7.82, 9.51, 6.15], [3.81, 7.18, 8.29], [2.8, 1.97, 3.07], [6.66, 3.62, 3.16], [8.02, 1.65, 1.55]], "Y": [[6.59, 8.35, 3.29], [3.14, 9.18, 3.22], [4.33, 5.15, 2.38], [6.12, 3.74, 6.4], [9.56, 4.3, 0.21], [0.18, 7.62, 5.82], [1.31, 4.86, 8.67]]}}, "density": {"method": "The volume that VASP's r²SCAN+rVV10 gave after the learned potential's quench.", "known_error": "It was 4% from the measured density (root mean square) in 45 oxide glasses and dense films.", "g_per_cm3": 3.33}, "thermal_conductivity": {"method": "Calculated by the harmonic theory of Allen and Feldman, in r²SCAN+rVV10 without spin, by our plane-wave PAW DFT code. That relaxed the cell's atoms again at its volume, to 0.003 eV/Å, and found its force constants by perturbation theory, at 500 eV and Γ. They were interpolated to 4×4×4 wavevectors, with the long-ranged forces of the Born charges. A mode's diffusivity sums its couplings to the others by the heat flux, and we gave that sum's delta function a Gaussian's standard deviation of 1.4 meV, which is four spacings of the lower half of the modes. The modes have Bose–Einstein statistics, and the structure is frozen at every temperature. Anharmonicity, the long free paths of sound waves, any electrons' heat and a film's interfaces are left out.", "known_error": "It usually reads low, and it failed its check on films. For about 55 bulk oxide glasses at room temperature, it gave a median 0.8 of the measured value, and 0.65 to 1.1 for eight in ten. About a quarter of those were measured as diffusivities, which we multiplied by our own heat capacities. For 19 oxide and nitride films the median was 0.8 too, but that range was 0.5 to 1.6, and it predicted the changes between one laboratory's films no better than assuming none. In–Zn and In–Ga–Zn oxides read 0.45 to 0.75, and no oxide of Hf or Zr could be checked. Other temperatures are nearly unchecked, and the cold values can be much lower still, as Si₃N₄'s was at 100 K.", "at_300_k_w_per_m_k": 1.02, "along_x_y_and_z_at_300_k_w_per_m_k": [1.1, 0.968, 1.01], "by_temperature_w_per_m_k": {"100 K": 0.447, "150 K": 0.66, "200 K": 0.82, "250 K": 0.937, "300 K": 1.02, "400 K": 1.14, "500 K": 1.2, "600 K": 1.25}}, "dielectric_response": {"method": "Perturbation theory in r²SCAN+rVV10 by our DFT code, on a shifted 2×2×2 mesh, with the ions' part from the harmonic modes at Γ. One soft mode can dominate that part in a cell.", "known_error": "These weren't themselves checked against measurements. In 356 oxide cells both constants were a median 2% above those of a method in VASP, whose static constant erred by about 25% against measured oxides. That one was 1.6 to 1.8 times too high for five of nine films with much La or Zr, and only 0.4 to 0.6 of the four highest measured constants, those of Nb₂O₅, SrTa₂O₆, LaLuO₃ and a bismuth borate.", "electronic_dielectric_constant": 3.02, "static_dielectric_constant": 10.2, "mean_born_charges_e": {"Al": 2.75, "N": -2.18, "O": -1.89, "Si": 3.07, "Y": 3.56}}, "run_times": ["r²SCAN+rVV10 relaxation, perturbation theory with a field and Allen–Feldman sums in our DFT code (102 atoms): 436 s on 16 vCPUs (AMD EPYC)."]}